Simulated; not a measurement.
{"formula": "Li2Cu2ThSe4", "space_group": "C2/m", "property": "band gap", "method": {"name": "HSE06, without phonons or spin–orbit coupling, but for the values that name the coupling", "program": "dft", "known_error": "In our tests on 80 compounds of Cu or Ag, HSE06 missed the measured gap by 0.35 eV on average, and was usually too narrow."}, "notes": ["The change that spin–orbit coupling makes to the gap is from HSE06 made self-consistent with it."], "values": {"band_gap_eV": 1.54, "gap_type": "direct", "valence_top_at": "Γ", "conduction_bottom_at": "Γ", "least_direct_gap_eV": 1.54, "band_gap_with_spin_orbit_eV": 1.53, "least_direct_gap_with_spin_orbit_eV": 1.53}, "structure": {"cell": {"a": 14.744, "b": 3.994, "c": 7.853, "beta": 121.54}, "sites": [["Li", "4i", 0.1387, 0, 0.7035], ["Cu", "4i", 0.3181, 0, 0.6192], ["Th", "2a", 0, 0, 0], ["Se", "4i", 0.2306, 0, 0.2485], ["Se", "4i", 0.4907, 0, 0.2593]], "relaxed_in": "r²SCAN", "starting_structure": "a calculated one from the Alexandria database"}, "ground_state": {"method": "r²SCAN", "program": "dft", "energy_above_hull_meV_per_atom": 50, "band_gap_eV": 1.04, "band_gap_with_spin_orbit_eV": 1.03, "magnetic_order": "none"}, "run_times": {"this_property": ["HSE06 single point with band energies (9 atoms, 108 k-points, bands at 3 k-points): 40 s on 16 vCPUs (Intel Xeon).", "HSE06 single point (9 atoms, 30 k-points): 16 s on 16 vCPUs (Intel Xeon).", "HSE06+SOC single point (9 atoms, 30 k-points): 2.2 min on 16 vCPUs (Intel Xeon).", "Together these used 50 vCPU-minutes."]}}